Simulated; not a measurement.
{"formula": "GdHoAg2O4", "space_group": "P-3m1", "property": "magnetic ground state among collinear orders", "method": {"name": "r²SCAN", "program": "our DFT code", "known_error": "On compounds whose moments are Gd's in our tests, it told rightly whether a magnet has a net moment or is an antiferromagnet in 74 of 88, and gave a net moment to 14 of the 68 antiferromagnets. Its competing phases and elements may have used any of our builds. Put on one zero, their energies agreed within 0.13 meV per atom in nine of ten, but about one magnetic run in fifty ended in another state."}, "notes": ["The moments are spins alone, and a site's is that within a sphere whose radius is about 0.4 of its atom's shortest bond.", "Ho is calculated as trivalent, with its 4f electrons held in the core, so their moment and levels are left out. Its PAW file is pslibrary's, regenerated with an added f projector that was set by agreement with VASP.", "The gap in r²SCAN is usually too narrow, but the 4f levels that are left out, above all Pr's and Tb's, can really lie inside a wide gap, and make the real one narrower still.", "The nearest spins form triangles, whose three spins can't all be opposed. So a non-collinear order, which this search leaves out, may be lower."], "caution": "Some of these results are doubtful; see the notes after them.", "structure": {"cell": {"a": 3.525, "c": 12.415}, "sites": [["Ag", "2d", "1/3", "2/3", 0.2523], ["Gd", "1a", 0, 0, 0], ["Ho", "1b", 0, 0, 0.5], ["O", "2d", "1/3", "2/3", 0.0868], ["O", "2d", "1/3", "2/3", 0.4181]], "relaxed_in": "r²SCAN", "starting_structure": "a calculated one from the Open Quantum Materials Database"}, "values": {"magnetic_order_without_the_4f_moments_of_Ho": "antiferromagnetic", "kind_of_order_is_decided_in_this_method": true, "net_moment_without_the_4f_moments_of_Ho_μB_per_formula_unit": 0.0, "site_moments_without_the_4f_moments_of_Ho_μB": {"Gd": [6.85, -6.85]}, "list_of_orders": [{"order": "the ground state's order (spins opposed in 2/3 of the Gd–Gd pairs at 3.53 Å, 2/3 at 6.11 Å and all at 12.42 Å)", "energy_meV_per_magnetic_atom": -5.1}, {"order": "spins opposed in 2/3 of the Gd–Gd pairs at 3.53 Å, 2/3 at 6.11 Å and none at 12.42 Å", "energy_meV_per_magnetic_atom": -5.1}, {"order": "spins opposed in 2/3 of the Gd–Gd pairs at 3.53 Å, 1/3 at 6.11 Å and none at 12.42 Å", "energy_meV_per_magnetic_atom": -5.1}, {"order": "spins opposed in 1/3 of the Gd–Gd pairs at 3.53 Å, 2/3 at 6.11 Å and none at 12.42 Å", "energy_meV_per_magnetic_atom": -2.6}, {"order": "parallel spins", "energy_meV_per_magnetic_atom": 0}]}, "ground_state": {"method": "r²SCAN", "program": "our DFT code", "energy_above_hull_meV_per_atom": 7}, "notes_on_the_results": {"notes": ["By their coarse meshes of k-points, the list's energies can be several meV off.", "Spins are opposed in 2/3 of the Gd–Gd pairs at 3.53 Å. The spins form alternating (011) layers, 3.0 Å apart.", "This is the lowest state found from six collinear starts. The list's distances and energies, per Gd, are from rougher runs with fewer k-points, on the structure relaxed from parallel spins. With the full k-points, and relaxed only where that promised a gain, this state lies 5.1 meV per Gd below parallel spins. Relaxing this order promised next to no gain, so its structure is the one to which the parallel start relaxed. The list leaves out further states, from 0.0 up."]}}